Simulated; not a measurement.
{"formula": "Ba3Pt8Sn", "space_group": "R3m", "property": "plasma frequency and Fermi velocity", "method": {"name": "r²SCAN", "program": "The DFT code and BoltzTraP2 26.3.1", "known_error": "In our tests on 28 metals, its plasma frequencies missed the measured ones by 13% in the median and were mostly too high, most of all in the magnets Fe and FeSn, at 1.7 and 2.6 times the measured."}, "notes": ["BoltzTraP2 interpolated the bands from 98 irreducible k-points. The sums over the Fermi surface are at 300 K, without spin–orbit coupling. The plasma frequency is Drude's, unscreened. All electrons are taken to have one mean free path λ, which isn't calculated. Correlations that make electrons heavier are left out."], "structure": {"cell": {"a": 5.644, "c": 27.08}, "sites": [["Ba", "3a", 0, 0, 0], ["Ba", "3a", 0, 0, 0.1278], ["Ba", "3a", 0, 0, 0.5105], ["Pt", "3a", 0, 0, 0.3127], ["Pt", "3a", 0, 0, 0.8143], ["Pt", "9b", 0.1657, 0.8343, 0.8995], ["Pt", "9b", 0.1667, 0.8333, 0.396], ["Sn", "3a", 0, 0, 0.6442]], "relaxed_in": "r²SCAN", "starting_structure": "a calculated one from the Alexandria database"}, "values": {"plasma_frequency_eV": 3.03, "rms_fermi_velocity_1e5_m_per_s": 3.73, "resistivity_times_mean_free_path_1e-16_ohm_m2": 22.2, "lowest_plasma_frequency_eV": 2.58, "highest_plasma_frequency_eV": 3.23, "resistivity_times_mean_free_path_along_best_axis_1e-16_ohm_m2": 19.7, "resistivity_times_mean_free_path_along_worst_axis_1e-16_ohm_m2": 29.9}, "ground_state": {"method": "r²SCAN", "program": "dft", "energy_above_hull_meV_per_atom": 77, "magnetic_order": "none"}, "notes_on_the_results": {"notes": ["The plasma frequency is 3.23 eV in the ab plane and 2.58 along c, with a root mean square of 3.03. On their own k-mesh, these sums have 0.52 states per eV and atom at the Fermi level.", "The resistivity times λ is 19.7 × 10⁻¹⁶ Ω m² in the ab plane and 29.9 along c, with a harmonic mean of 22.2."]}, "run_times": {"this_property": ["r²SCAN single point with band energies (12 atoms, 196 k-points, bands at 40 k-points): 22 s on 4 vCPUs (AMD EPYC).", "r²SCAN single point with band energies, 2 runs (12 atoms, 196 k-points): 16 s (bands at 98 k-points) and 2.0 min (bands at 320 k-points) on 16 vCPUs.", "BoltzTraP2, band interpolation and Boltzmann transport, 2 runs (12 atoms, 8 bands): 4 s (40 irreducible k-points) and 4 s (98 irreducible k-points) on 4 vCPUs (AMD EPYC).", "Together these used 39 vCPU-minutes."]}}